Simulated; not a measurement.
{"formula": "AgHg2GaSe4", "space_group": "I-42m", "property": "electron–phonon coupling and superconductivity", "method": {"name": "An attempt at harmonic phonons and their coupling to the electrons by linear response in r²SCAN, without spin–orbit coupling", "program": "dft", "known_error": "In our tests, several metals that have been made had an imaginary phonon in PBEsol, and of the 48 that didn't, three had one in r²SCAN."}, "notes": ["The second relaxation and the linear response have no dispersion forces.", "The remaining notes are on the crystal's structure and ground state.", "r²SCAN+rVV10 puts Cu's and Ag's filled d levels too high, so such a compound's gap is typically 0.6 to 1.1 eV too narrow, and can close."], "values": {"electron_phonon_coupling_lambda": null, "superconducting_temperature_K": null}, "structure": {"cell": {"a": 6.063, "c": 11.613}, "sites": [["Ag", "2a", 0, 0, 0], ["Hg", "4d", 0, 0.5, 0.25], ["Ga", "2b", 0, 0, 0.5], ["Se", "8i", 0.2346, 0.2346, 0.3849]], "relaxed_in": "r²SCAN+rVV10", "starting_structure": "a calculated one, made by putting other elements into a structure from the Materials Project or the Crystallography Open Database and relaxing it with the learned potential PET-OMat"}, "ground_state": {"method": "r²SCAN+rVV10", "program": "dft", "energy_above_hull_meV_per_atom": 14, "magnetic_order": "none"}, "notes_on_the_results": {"notes": ["No value is given. Its phonons are real at the calculated wavevectors but come out imaginary between them, as they do in a crystal that is nearly unstable, or on a mesh that is too coarse. One such is 2.2i meV, at q = (0, 0, 1) in the reciprocal axes of the cell that is given, which may be a real instability or the interpolation's fault. There were 2 runs, in which the phonons' mesh, the k-points and the Fermi surface's mesh stood for supercells of the following widths. At 12, 35 and 94 Å, some phonons came out imaginary between the calculated wavevectors. At 17, 34 and 101 Å, the run couldn't be completed. For the linear response, the crystal was first relaxed again in r²SCAN, where its volume is 1.8% larger. Spin–orbit coupling is left out, which may matter with Hg."]}, "run_times": {"this_property": ["r²SCAN single point, 2 runs (8 atoms): 12 s (75 k-points) and 37 s (432 k-points) on 4 vCPUs (Intel Xeon).", "r²SCAN relaxation (8 atoms, 200 k-points, 5 steps): 42 s on 4 vCPUs (Intel Xeon).", "r²SCAN DFPT electron–phonon coupling with its ground state, Boltzmann resistivity and Eliashberg equations, stopped early after an imaginary phonon (8 atoms, 243 k-points, 9-point q-mesh): 54 min on 60 vCPUs (Intel Xeon).", "r²SCAN DFPT electron–phonon coupling with its ground state, Boltzmann resistivity and Eliashberg equations, stopped by an error (8 atoms, 128 k-points, 16-point q-mesh): 90 min on 60 vCPUs (Intel Xeon).", "Together these used 144 vCPU-hours."]}}